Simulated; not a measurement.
{"material": "amorphous Ta₂Ti₂O₉ on 4H-SiC", "family": "amorphous insulators on GaN and silicon carbide", "design": {"channel": "4H-SiC", "host": "Ti", "guest": "Ta", "share": 0.5, "nitrogen": 0}, "what": "one cell of amorphous Ta₂Ti₂O₉", "formula": "Ta16Ti16O72", "method": "Quenched from the melt with the learned potential PET-MAD, which also gave the vibrations, and relaxed with its cell in r²SCAN (our DFT code). The gap with vibrations is from one snapshot, so its difference from the gap at rest is noisy. A gap is at Γ. It passes over one filled level for every 20 anions, and up to as many empty ones that are spread over fewer than ten atoms. The optical permittivity is from r²SCAN in VASP.", "check_against_measurements": {"summary": "Barriers for holes were compared with 18 photoemission values from three groups, mostly of simple oxides on GaN. A change of insulator within one group's values was 0.63 eV off, against 1.03 eV for predicting no change, but among the metal oxides alone it was hardly better than predicting no change. Barriers for electrons failed the same check (1.6 eV off, no better than no change), and oxynitrides, the interface's own dipole and the other properties are unchecked.", "properties": {"barrier for holes": {"bar": "missed, with an error in a change of 0.63 eV, where 0.5 was allowed and predicting no change gives 1.03", "least_change_taken_as_resolved": "0.65 eV"}}, "failed": {"barrier for electrons": "an error in a change of 1.63 eV, against a bar of 0.50 and 1.60 for predicting no change"}}, "known_limit": "Against 12 measured cases on GaN and SiC, ten of this method's conduction edges were within about 0.8 eV, as often high as low. MgO's was about 3 eV too low, and that of an oxide of Al and Ti 1.5 eV too high. So a change in the barrier for electrons between insulators was no better than predicting none.", "caveats": ["By our own rule, a cell is partly crystallised if its cations' strongest Bragg peak is over half a perfect crystal's. Glassy ones have 0.15 to 0.4 of it, and some lie between.", "The hybrid's gaps of these glasses can miss those of real films by about 2 eV either way. Silica's is 9.9 eV against a measured 8.9 (Afanas'ev and Stesmans, 2000), and MgO's barriers on GaN are 2.3 eV for holes and 0.1 for electrons, against a measured 1.2 and 2.8 (Supardan and colleagues, 2019)."], "quench_ps": 14.7, "partly_crystallised": false, "density_g_cm3": 5.149, "optical_permittivity_zz": 4.08, "gap_ev": {"r2scan": 3.602, "hse06": 4.782, "dielectric_dependent_pbe0": 5.504, "dielectric_dependent_pbe0_with_vibrations": 5.195}, "cations": {"Ta": {"anions_around": 5.312, "median_bond_angstrom": 1.93}, "Ti": {"anions_around": 4.875, "median_bond_angstrom": 1.857}}, "largest_force_left_ev_angstrom": 0.04, "structure_from_learned_potential": {"lattice_angstrom": [[11.585, 0.0, 0.0], [0.0, 11.585, 0.0], [0.0, 0.0, 11.585]], "sites_fractional": [["O", 0.4455, 0.178, 0.3101], ["O", 0.9883, 0.4085, 0.0673], ["O", 0.5814, 0.56, 0.9682], ["O", 0.6987, 0.1827, 0.4087], ["O", 0.6803, 0.628, 0.2998], ["O", 0.8249, 0.2178, 0.1886], ["O", 0.4635, 0.3606, 0.0298], ["O", 0.78, 0.4449, 0.938], ["Ti", 0.4683, 0.673, 0.0441], ["O", 0.4018, 0.1793, 0.8503], ["Ti", 0.166, 0.7711, 0.6078], ["O", 0.9562, 0.9885, 0.4353], ["O", 0.0778, 0.2033, 0.228], ["Ti", 0.0697, 0.0793, 0.3397], ["Ti", 0.4581, 0.2817, 0.1727], ["O", 0.7968, 0.816, 0.2128], ["Ta", 0.9097, 0.9037, 0.5622], ["O", 0.5343, 0.3275, 0.4819], ["O", 0.2041, 0.3406, 0.6491], ["O", 0.3207, 0.4294, 0.4832], ["Ta", 0.0816, 0.275, 0.0861], ["Ta", 0.1657, 0.195, 0.5951], ["Ti", 0.8258, 0.9108, 0.8677], ["O", 0.8356, 0.5576, 0.1682], ["O", 0.882, 0.9625, 0.7152], ["O", 0.6801, 0.572, 0.7554], ["Ta", 0.0919, 0.6886, 0.3087], ["O", 0.2122, 0.0262, 0.3556], ["O", 0.7281, 0.9136, 0.5394], ["O", 0.8628, 0.2852, 0.7921], ["Ta", 0.3058, 0.1023, 0.9789], ["O", 0.2186, 0.3622, 0.1068], ["O", 0.5344, 0.1582, 0.6452], ["O", 0.8262, 0.7504, 0.7998], ["O", 0.9446, 0.6274, 0.3664], ["O", 0.2019, 0.5739, 0.0371], ["Ta", 0.7767, 0.4155, 0.7603], ["O", 0.9029, 0.7406, 0.5774], ["O", 0.231, 0.7568, 0.8872], ["Ta", 0.596, 0.6187, 0.6085], ["O", 0.5337, 0.737, 0.5059], ["O", 0.3052, 0.8077, 0.6799], ["O", 0.8023, 0.4047, 0.3589], ["Ti", 0.889, 0.5273, 0.0255], ["Ti", 0.3762, 0.0493, 0.3738], ["Ta", 0.2956, 0.488, 0.6333], ["Ta", 0.6647, 0.7012, 0.8726], ["O", 0.6798, 0.2435, 0.0039], ["O", 0.1694, 0.5489, 0.2799], ["O", 0.0377, 0.1527, 0.6903], ["Ti", 0.8849, 0.1361, 0.7363], ["O", 0.5037, 0.9367, 0.7158], ["Ti", 0.8014, 0.5604, 0.3703], ["Ti", 0.3936, 0.3105, 0.4143], ["O", 0.01, 0.7496, 0.1744], ["O", 0.2336, 0.9882, 0.0707], ["O", 0.7811, 0.1475, 0.624], ["O", 0.4759, 0.981, 0.486], ["O", 0.6248, 0.7593, 0.6942], ["O", 0.2172, 0.6092, 0.5822], ["O", 0.0084, 0.9893, 0.2137], ["O", 0.4048, 0.9482, 0.2607], ["Ti", 0.7323, 0.2846, 0.2914], ["Ta", 0.9232, 0.8836, 0.1346], ["O", 0.3475, 0.9759, 0.8636], ["O", 0.8976, 0.5112, 0.7064], ["O", 0.18, 0.1981, 0.9674], ["O", 0.3112, 0.1933, 0.4823], ["O", 0.9641, 0.1835, 0.004], ["Ta", 0.4166, 0.079, 0.7281], ["O", 0.4571, 0.5361, 0.6439], ["O", 0.5881, 0.7425, 0.1062], ["O", 0.8098, 0.0761, 0.874], ["O", 0.3764, 0.8033, 0.046], ["O", 0.7955, 0.0015, 0.0898], ["O", 0.2175, 0.7779, 0.2377], ["O", 0.9406, 0.878, 0.9696], ["Ti", 0.9272, 0.6647, 0.7162], ["O", 0.4066, 0.1503, 0.0898], ["O", 0.0783, 0.1897, 0.4614], ["Ta", 0.6076, 0.3903, 0.9656], ["O", 0.6101, 0.3644, 0.8114], ["Ti", 0.2692, 0.4969, 0.1689], ["O", 0.9905, 0.5969, 0.9142], ["O", 0.2401, 0.5157, 0.7971], ["O", 0.3713, 0.3797, 0.2623], ["O", 0.4027, 0.5785, 0.1473], ["O", 0.7739, 0.667, 0.9952], ["Ti", 0.3033, 0.878, 0.1619], ["Ta", 0.5748, 0.881, 0.5719], ["Ti", 0.3607, 0.8193, 0.8282], ["Ta", 0.8109, 0.1497, 0.0365], ["O", 0.0697, 0.8948, 0.6138], ["Ta", 0.6505, 0.233, 0.5549], ["O", 0.7156, 0.5751, 0.5143], ["O", 0.2714, 0.0803, 0.6611], ["O", 0.4883, 0.7249, 0.8717], ["O", 0.6058, 0.3256, 0.208], ["O", 0.722, 0.3665, 0.6142], ["Ta", 0.154, 0.6142, 0.8915], ["O", 0.6807, 0.8647, 0.9022], ["Ti", 0.7257, 0.6881, 0.1626], ["O", 0.1325, 0.7585, 0.4484], ["O", 0.0807, 0.694, 0.7318]]}, "structure_after_r2scan": {"lattice_angstrom": [[11.083, -0.037, -0.014], [-0.037, 12.035, 0.217], [-0.014, 0.217, 11.642]], "sites_fractional": [["O", 0.4464, 0.1814, 0.3154], ["O", 0.9582, 0.386, 0.0803], ["O", 0.5612, 0.5474, 0.9575], ["O", 0.703, 0.1929, 0.412], ["O", 0.6745, 0.6187, 0.2809], ["O", 0.8226, 0.2123, 0.1887], ["O", 0.4455, 0.3537, 0.0317], ["O", 0.7705, 0.4382, 0.9382], ["Ti", 0.4461, 0.6512, 0.0431], ["O", 0.4141, 0.1676, 0.8611], ["Ti", 0.1617, 0.7661, 0.6022], ["O", 0.954, 0.9903, 0.443], ["O", 0.089, 0.2065, 0.2338], ["Ti", 0.0656, 0.0826, 0.3446], ["Ti", 0.4587, 0.2708, 0.1701], ["O", 0.7884, 0.8072, 0.1966], ["Ta", 0.9092, 0.9077, 0.5706], ["O", 0.5324, 0.3326, 0.4787], ["O", 0.191, 0.3496, 0.6389], ["O", 0.3141, 0.4371, 0.4659], ["Ta", 0.0776, 0.2721, 0.0897], ["Ta", 0.1612, 0.2044, 0.5943], ["Ti", 0.8268, 0.9113, 0.8651], ["O", 0.8527, 0.5636, 0.168], ["O", 0.8823, 0.9713, 0.718], ["O", 0.6805, 0.5774, 0.7533], ["Ta", 0.0975, 0.6932, 0.3097], ["O", 0.2138, 0.0302, 0.3632], ["O", 0.7247, 0.9192, 0.5471], ["O", 0.8566, 0.2855, 0.7963], ["Ta", 0.3141, 0.0906, 0.989], ["O", 0.1932, 0.3877, 0.0862], ["O", 0.5354, 0.1606, 0.6461], ["O", 0.8343, 0.7551, 0.802], ["O", 0.9481, 0.6235, 0.3688], ["O", 0.2814, 0.5818, 0.0104], ["Ta", 0.7744, 0.4165, 0.7635], ["O", 0.8978, 0.7476, 0.5733], ["O", 0.2294, 0.763, 0.881], ["Ta", 0.5964, 0.6238, 0.6053], ["O", 0.5357, 0.7442, 0.5042], ["O", 0.3106, 0.7996, 0.6648], ["O", 0.8067, 0.4075, 0.3525], ["Ti", 0.8914, 0.5158, 0.0286], ["Ti", 0.3821, 0.0489, 0.3733], ["Ta", 0.2845, 0.4909, 0.6147], ["Ta", 0.6565, 0.7003, 0.8772], ["O", 0.6665, 0.2402, 0.0012], ["O", 0.1709, 0.5598, 0.2538], ["O", 0.0401, 0.1575, 0.7039], ["Ti", 0.8827, 0.1411, 0.747], ["O", 0.4977, 0.9352, 0.7217], ["Ti", 0.7995, 0.5578, 0.3627], ["Ti", 0.3869, 0.3158, 0.4097], ["O", 0.02, 0.7748, 0.1915], ["O", 0.2426, 0.9766, 0.0833], ["O", 0.7846, 0.1561, 0.6272], ["O", 0.4668, 0.9837, 0.4968], ["O", 0.619, 0.7584, 0.6968], ["O", 0.1949, 0.6058, 0.5663], ["O", 0.9991, 0.0018, 0.222], ["O", 0.4233, 0.954, 0.2681], ["Ti", 0.7379, 0.2877, 0.29], ["Ta", 0.9153, 0.8976, 0.1397], ["O", 0.3407, 0.9733, 0.8666], ["O", 0.9026, 0.5142, 0.7227], ["O", 0.1917, 0.1916, 0.9893], ["O", 0.3044, 0.2074, 0.486], ["O", 0.962, 0.1827, 0.0025], ["Ta", 0.4189, 0.0793, 0.7355], ["O", 0.4523, 0.5409, 0.6272], ["O", 0.6002, 0.7218, 0.0538], ["O", 0.804, 0.0706, 0.8811], ["O", 0.3897, 0.7922, 0.0671], ["O", 0.7841, 0.0078, 0.1024], ["O", 0.2446, 0.7729, 0.2604], ["O", 0.9392, 0.8866, 0.9792], ["Ti", 0.9172, 0.6669, 0.7087], ["O", 0.4239, 0.1368, 0.0958], ["O", 0.0641, 0.186, 0.467], ["Ta", 0.5939, 0.3885, 0.9594], ["O", 0.5981, 0.3689, 0.8057], ["Ti", 0.2794, 0.4924, 0.1643], ["O", 0.0267, 0.5763, 0.9495], ["O", 0.2469, 0.5198, 0.781], ["O", 0.3547, 0.3648, 0.2498], ["O", 0.4265, 0.5704, 0.1722], ["O", 0.7831, 0.6454, 0.9812], ["Ti", 0.3229, 0.8723, 0.1749], ["Ta", 0.5676, 0.8787, 0.5781], ["Ti", 0.3619, 0.8264, 0.8139], ["Ta", 0.8012, 0.15, 0.0379], ["O", 0.0736, 0.8896, 0.6246], ["Ta", 0.6528, 0.2418, 0.5559], ["O", 0.7164, 0.579, 0.5075], ["O", 0.2696, 0.0937, 0.6674], ["O", 0.4739, 0.7233, 0.8653], ["O", 0.6068, 0.3293, 0.2035], ["O", 0.7252, 0.3707, 0.6153], ["Ta", 0.1752, 0.6138, 0.8831], ["O", 0.6791, 0.8597, 0.8985], ["Ti", 0.7293, 0.678, 0.1453], ["O", 0.1234, 0.7703, 0.4465], ["O", 0.0774, 0.6859, 0.7357]]}, "run_times": ["r²SCAN and HSE06 on the channel's crystal in our DFT code (8 atoms): 8 s on 16 vCPUs (Intel Xeon).", "melt, quench and vibrations of the glass with PET-MAD, 6 runs (104 atoms): 1,567 to 2,513 s each on 4 vCPUs (AMD EPYC).", "r²SCAN relaxation of the glass in our DFT code, 6 runs (104 atoms): 155 to 322 s each on 16 vCPUs (AMD EPYC, Intel Xeon).", "levels of the glass in our DFT code, once with HSE06 and twice with dielectric-dependent PBE0, 6 runs (104 atoms): 269 to 443 s each on 16 vCPUs (AMD EPYC, Intel Xeon).", "melt and quench of the insulator on the channel with PET-MAD, 10 runs (271 atoms): 1,381 to 6,287 s each on 16 vCPUs (AMD EPYC).", "r²SCAN relaxation of the stack in our DFT code, 10 runs (367 atoms): 197 to 466 s each on 16 vCPUs (AMD EPYC, Intel Xeon)."]}